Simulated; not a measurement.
{"material": "GaSe-type GaInS₂ (S–Ga–In–S from the bottom) on HfSe₂, antiparallel", "series": ["One layer on HfSe₂, antiparallel, on a common lattice: the upper layer changes", "GaSe-type GaInS₂ (S–Ga–In–S from the bottom) on one layer, antiparallel, on a common lattice: the lower layer changes"], "method": "Plane-wave PAW DFT in VASP, with static nuclei and a dipole correction, for a free-standing stack. It's relaxed in r²SCAN+rVV10 at 480 eV and 12×12 k-points, and again in each of rev-vdW-DF2, optB86b-vdW and LDA, on that method's own lattice. The layers are strained to one lattice, at which their tensions cancel, so there is no moiré. HSE06-D3(BJ) gives single points on the r²SCAN+rVV10 structures, at 350 eV and 9×9 k-points. Levels are generalised Kohn–Sham ones, on the mesh and the lines of symmetry, or for HSE06 on its mesh and at the main method's edges and valleys. Spin–orbit coupling is left out unless it's named, and starts with spin were tried in r²SCAN+rVV10. Each layer's type of structure is assumed, and it may never have been made in that form. The whole upper layer is shifted along the cell's long diagonal, and at each shift only its mean place in the plane is held. Each stacking keeps its symmetry, which in the hollows is threefold. Barriers and stresses are read from a Fourier series through those energies and slopes. Real bilayers switch by moving their walls, so the barrier gives no coercive field. The FFT grids are set by hand, so that compared runs share them, and VASP warns wherever one is under its accurate size.", "definitions": "In the eclipsed stacking the facing anions lie over each other, and the hollow ones are a third and two thirds of the cell's long diagonal from it. A stacking's letters are its planes' sites from the bottom, with capitals for the anions and a space between layers. Two layers are parallel if the sites run the same way from the first plane of each to its second. The binding energy is against the layers alone on the same lattice, per area of one interface, and a spacing is between the facing planes of atoms. The potential's step is the electrostatic potential in the vacuum above less that below, and so is positive where the dipole points up. An electron's vacuum level is that much higher below than above. The polarisation is the dipole per area, which is ε₀ times the step. The moved electrons are those that cross the middle of a gap as the layers are put together.", "known_errors": ["Against measurements, r²SCAN+rVV10's mean absolute error, as a share of their mean, is 16% for the steps of BN's and four dichalcogenides' parallel stacks of 2 to 6 layers (chiefly Wang et al., arXiv:2108.07659, and Cao et al., arXiv:2407.20303; 14 values, mostly too low; 18% in changes between like cases, with 13 of 16 the right way; mark met); 2.8% for a BN bilayer's steps up to 1.7 GPa (arXiv:2609.30491; 5 values, mostly too high; 13% in changes between like cases, with 10 of 10 the right way; mark met); 6% for the splittings at K between the layers of WSe₂ (2 values; 36% in changes between like cases, with 1 of 1 the right way; mark met); 7% for bilayers' shear modes (10 values, mostly too low; 29% in changes between like cases, with 4 of 4 the right way; mark met); 6% for their breathing modes (7 values, mostly too low; 48% in changes between like cases, with 5 of 5 the right way; mark met); 51% for a shear wall's width in WS₂ (Weston et al., arXiv:1911.12664, who don't define it; 1 value, too high; mark missed); 0.3% for hexagonal layers' lattice constants, against their bulk crystals' (11 values, mostly too high; 2.2% in changes between like cases, with 53 of 53 the right way; mark met); 1.6% for the distances between layers' middles, against their bulk crystals' (13 values, mostly too high; 3.4% in changes between like cases, with 67 of 67 the right way; mark met). The marks are our own, and were set beforehand.", "Barriers and binding energies weren't checked against measurements. In an early sample of these bilayers, the bridge's energy differs from the RPA's by 6% (40 cases, and 30% at worst) in r²SCAN+rVV10, and by 77% (40 cases, mostly above, and 124% at worst) in HSE06-D3(BJ). Neither the RPA nor HSE06-D3(BJ) has its own spacings, on which that energy depends steeply.", "The LDA has no long-range dispersion. Its binding energies in an early sample of bilayers differ from r²SCAN+rVV10's by 34% (144 cases, mostly below, and 50% at worst).", "In an early sample, Quantum ESPRESSO differs from VASP by 7% (47 cases, mostly below, and at worst −9.9 against +1.9 mV) in the step, and 11% (56 cases, mostly below, and 18% at worst) in the bridge's energy. Each such percentage is the sum of the differences' sizes over the sum of the values'. A later case can differ by more than the sample's worst.", "A Janus layer's own step differs between the codes through Quantum ESPRESSO's potentials, which were made for PBE. In one MoSSe layer its step is 11% under VASP's with PseudoDojo's and 5% over with SG15's, while harder potentials move VASP's by under 2%.", "Band edges and gaps weren't checked against measurements. These methods' gaps, HSE06's included, are usually under a free layer's quasiparticle gap."], "layers_from_the_bottom": [{"layer": "HfSe₂", "structure": "octahedral (T)", "r²SCAN+rVV10": {"own_lattice_constant_A": 3.748, "strain_percent": -0.54, "size_of_its_own_step_V": 0.0}}, {"layer": "GaSe-type GaInS₂ (S–Ga–In–S from the bottom)", "structure": "of GaSe's type", "r²SCAN+rVV10": {"own_lattice_constant_A": 3.709, "strain_percent": 0.51, "size_of_its_own_step_V": 0.381}}], "symmetry": "The two hollow stackings aren't related by symmetry, so they can differ in energy, and their dipoles needn't be opposite.", "lattice_constant_A": {"r²SCAN+rVV10": 3.728, "rev-vdW-DF2": 3.734, "optB86b-vdW": 3.726, "LDA": 3.667}, "binding_energy_in_the_lower_hollow_meV_per_A2": {"r²SCAN+rVV10": 16.12, "LDA": 10.92}, "stackings": {"first hollow": {"sites": "AbC AccA", "spacing_A": {"r²SCAN+rVV10": 3.143, "rev-vdW-DF2": 3.079, "optB86b-vdW": 3.08, "LDA": 2.936}, "potential's_step_mV": {"r²SCAN+rVV10": -370.3, "rev-vdW-DF2": -324.3, "optB86b-vdW": -336.8, "LDA": -344.4, "HSE06-D3(BJ)": -405.2}, "upward_force_left_on_the_upper_layer_eV_per_A_per_cell": {"HSE06-D3(BJ)": -0.09}, "electrons_moved_up_1e12_per_cm2": {"r²SCAN+rVV10": [-0.21]}, "shear_mode_of_rigid_layers_per_cm": {"r²SCAN+rVV10": 14.4, "rev-vdW-DF2": 14.3, "optB86b-vdW": 14.4, "LDA": 15.6}, "breathing_mode_of_rigid_layers_per_cm": {"r²SCAN+rVV10": 28.1, "rev-vdW-DF2": 28.2, "optB86b-vdW": 28.2, "LDA": 30.3}, "gap_eV": {"r²SCAN+rVV10": 0.851, "rev-vdW-DF2": 0.486, "optB86b-vdW": 0.471, "LDA": 0.247, "HSE06": 1.197}, "valence_and_conduction_edges_against_the_vacuum_above_eV": {"r²SCAN+rVV10": [-6.225, -5.373], "rev-vdW-DF2": [-6.0, -5.513], "optB86b-vdW": [-5.958, -5.487], "LDA": [-5.902, -5.655], "HSE06": [-6.448, -5.251]}, "their_places": {"r²SCAN+rVV10": ["Γ, with 100% and 0% on the layers from the bottom", "M, with 99% and 1% on the layers from the bottom"], "rev-vdW-DF2 with spin–orbit coupling": ["Γ, with 100% and 0% on the layers from the bottom", "M, with 99% and 1% on the layers from the bottom"], "HSE06": ["Γ, with 100% and 0% on the layers from the bottom", "M, with 99% and 1% on the layers from the bottom"]}}, "second hollow": {"sites": "AbC BaaB", "energy_over_the_first_hollow_meV_per_cell": {"r²SCAN+rVV10": 10.21, "optB86b-vdW": 10.33, "LDA": 17.48, "HSE06-D3(BJ)": 12.71}, "spacing_A": {"r²SCAN+rVV10": 3.195, "rev-vdW-DF2": 3.119, "optB86b-vdW": 3.119, "LDA": 3.001}, "potential's_step_mV": {"r²SCAN+rVV10": -424.0, "rev-vdW-DF2": -401.5, "optB86b-vdW": -413.7, "LDA": -453.0, "HSE06-D3(BJ)": -445.2}, "upward_force_left_on_the_upper_layer_eV_per_A_per_cell": {"HSE06-D3(BJ)": -0.089}, "electrons_moved_up_1e12_per_cm2": {"r²SCAN+rVV10": [1.37]}, "shear_mode_of_rigid_layers_per_cm": {"r²SCAN+rVV10": 12.1, "rev-vdW-DF2": 12.2, "optB86b-vdW": 12.3, "LDA": 12.0}, "breathing_mode_of_rigid_layers_per_cm": {"r²SCAN+rVV10": 26.3, "rev-vdW-DF2": 26.9, "optB86b-vdW": 27.1, "LDA": 27.4}, "gap_eV": {"r²SCAN+rVV10": 0.851, "rev-vdW-DF2": 0.484, "optB86b-vdW": 0.468, "LDA": 0.245, "HSE06": 1.198}, "valence_and_conduction_edges_against_the_vacuum_above_eV": {"r²SCAN+rVV10": [-6.268, -5.417], "rev-vdW-DF2": [-6.064, -5.58], "optB86b-vdW": [-6.022, -5.554], "LDA": [-5.992, -5.747], "HSE06": [-6.479, -5.281]}, "their_places": {"r²SCAN+rVV10": ["Γ, with 100% and 0% on the layers from the bottom", "M, with 99% and 1% on the layers from the bottom"], "rev-vdW-DF2 with spin–orbit coupling": ["Γ, with 100% and 0% on the layers from the bottom", "M, with 99% and 1% on the layers from the bottom"], "HSE06": ["Γ, with 100% and 0% on the layers from the bottom", "M, with 100% and 0% on the layers from the bottom"]}}, "bridge": {"sites": "midway between the hollows", "energy_over_the_first_hollow_meV_per_cell": {"r²SCAN+rVV10": 19.16, "LDA": 22.99, "HSE06-D3(BJ)": 27.11}, "spacing_A": {"r²SCAN+rVV10": 3.269, "LDA": 3.077}, "potential's_step_mV": {"r²SCAN+rVV10": -367.2, "LDA": -352.5, "HSE06-D3(BJ)": -397.5}, "upward_force_left_on_the_upper_layer_eV_per_A_per_cell": {"HSE06-D3(BJ)": -0.086}}, "eclipsed": {"sites": "AbC CbbC", "energy_over_the_first_hollow_meV_per_cell": {"r²SCAN+rVV10": 74.89, "optB86b-vdW": 76.01, "LDA": 69.58, "HSE06-D3(BJ)": 112.9}, "spacing_A": {"r²SCAN+rVV10": 3.772, "rev-vdW-DF2": 3.673, "optB86b-vdW": 3.67, "LDA": 3.598}, "potential's_step_mV": {"r²SCAN+rVV10": -273.4, "rev-vdW-DF2": -211.8, "optB86b-vdW": -224.7, "LDA": -209.8, "HSE06-D3(BJ)": -311.1}, "upward_force_left_on_the_upper_layer_eV_per_A_per_cell": {"HSE06-D3(BJ)": -0.081}}}, "sliding_between_the_hollows": {"change_in_the_step_from_the_first_to_the_second_mV": {"r²SCAN+rVV10": -53.7, "rev-vdW-DF2": -77.1, "optB86b-vdW": -76.9, "LDA": -108.6, "HSE06-D3(BJ)": -40.0}, "half_the_change_in_polarisation_pC_per_m": {"r²SCAN+rVV10": 0.238, "rev-vdW-DF2": 0.342, "optB86b-vdW": 0.341, "LDA": 0.481, "HSE06-D3(BJ)": 0.177}, "methods_agree_on_that_change's_sign": "yes", "methods_agree_on_the_lower_hollow": "yes", "barrier_from_the_lower_hollow_meV_per_cell": {"r²SCAN+rVV10": 19.57, "LDA": 24.34}, "barrier_from_the_lower_hollow_meV_per_A2": {"r²SCAN+rVV10": 1.626, "LDA": 2.09}, "barrier_from_the_higher_hollow_meV_per_cell": {"r²SCAN+rVV10": 9.37, "LDA": 6.86}, "largest_shear_stress_out_of_the_lower_hollow_MPa": {"r²SCAN+rVV10": 350.0, "optB86b-vdW": 347.0, "LDA": 418.0}}, "r²SCAN+rVV10_along_the_long_diagonal": {"shift_from_the_eclipsed_stacking_A": [0.0, 1.076, 2.152, 2.691, 3.229, 3.767, 4.305, 5.381], "energy_meV_per_cell": [74.89, 47.21, 0.0, 9.62, 19.16, 16.43, 10.21, 49.11], "spacing_A": [3.772, 3.503, 3.143, 3.209, 3.269, 3.245, 3.195, 3.515], "potential's_step_mV": [-273.4, -303.5, -370.3, -361.5, -367.2, -398.0, -424.0, -316.1]}, "r²SCAN+rVV10_structure_in_the_first_hollow": {"cell_A": [[3.2287, -1.8641, 0.0], [3.2287, 1.8641, 0.0], [0.0, 0.0, 26.0]], "fractional_positions": {"Se": "0.0000 0.0000 0.2848; 0.6667 0.6667 0.4053", "Hf": "0.3333 0.3333 0.3451", "S": "0.0000 0.0000 0.5262; 0.0000 0.0000 0.7141", "Ga": "0.6667 0.6667 0.5652", "In": "0.6667 0.6667 0.6659"}}, "run_times": ["r²SCAN+rVV10 relaxation in VASP, 10 runs (3 to 4 atoms): 83 to 598 s each on 8 vCPUs (AMD EPYC, Intel Xeon).", "r²SCAN+rVV10 relaxation in VASP, 10 runs (4 to 7 atoms): 334 to 1,877 s each on 16 vCPUs (AMD EPYC, Intel Xeon).", "r²SCAN+rVV10 single point and bands in VASP, 2 runs (7 atoms): 265 to 388 s each on 32 vCPUs (AMD EPYC).", "r²SCAN+rVV10 single points in VASP, 2 runs (7 atoms): 1,001 to 1,165 s each on 16 vCPUs (AMD EPYC).", "rev-vdW-DF2 relaxation in VASP, 13 runs (3 to 7 atoms): 24 to 584 s each on 8 vCPUs (AMD EPYC).", "rev-vdW-DF2 relaxation in VASP, 5 runs (7 atoms): 488 to 1,481 s each on 16 vCPUs (AMD EPYC).", "rev-vdW-DF2 single point and bands in VASP, 2 runs (7 atoms): 220 to 267 s each on 16 vCPUs (AMD EPYC).", "rev-vdW-DF2 single point and bands with spin–orbit coupling in VASP, 2 runs (7 atoms): 718 to 914 s each on 32 vCPUs (AMD EPYC).", "rev-vdW-DF2 single points in VASP, 2 runs (7 atoms): 650 to 700 s each on 8 vCPUs (AMD EPYC, Intel Xeon).", "optB86b-vdW relaxation in VASP, 13 runs (3 to 7 atoms): 44 to 624 s each on 8 vCPUs (AMD EPYC, Intel Xeon).", "optB86b-vdW relaxation in VASP, 5 runs (7 atoms): 424 to 691 s each on 16 vCPUs (AMD EPYC, Intel Xeon).", "optB86b-vdW single point and bands in VASP, 2 runs (7 atoms): 173 to 181 s each on 16 vCPUs (AMD EPYC, Intel Xeon).", "optB86b-vdW single points in VASP, 2 runs (7 atoms): 560 to 708 s each on 8 vCPUs (AMD EPYC, Intel Xeon).", "LDA relaxation in VASP, 13 runs (3 to 7 atoms): 31 to 361 s each on 8 vCPUs (AMD EPYC, Intel Xeon).", "LDA relaxation in VASP, 5 runs (7 atoms): 403 to 945 s each on 16 vCPUs (AMD EPYC).", "LDA single point and bands in VASP, 2 runs (7 atoms): 113 to 162 s each on 16 vCPUs (AMD EPYC).", "LDA single points in VASP, 2 runs (7 atoms): 602 to 605 s each on 8 vCPUs (AMD EPYC).", "HSE06-D3(BJ) single point in VASP, 4 runs (7 atoms): 1,146 to 1,907 s each on 32 vCPUs (AMD EPYC).", "r²SCAN+rVV10 single points with spin in VASP, 2 runs (7 atoms): 393 to 1,383 s each on 16 vCPUs (AMD EPYC).", "r²SCAN+rVV10 single points of the layers, together and alone, in VASP, 2 runs (7 atoms): 297 to 390 s each on 16 vCPUs (AMD EPYC).", "r²SCAN+rVV10 relaxation in VASP (7 atoms): 869 s on 32 vCPUs (AMD EPYC)."]}